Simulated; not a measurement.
{"formula": "SrCaAu4Sn2", "space_group": "R-3m", "property": "band gap", "method": {"name": "HSE06, without phonons or spin–orbit coupling", "program": "dft", "known_error": "In our tests HSE06 closed several narrow gaps, of up to 0.3 eV, and an optical one of 0.75 eV. A zero can also be false where the real crystal has a lower symmetry."}, "values": {"band_gap_eV": 0.0, "band_gap_with_spin_orbit_eV": null}, "structure": {"cell": {"a": 4.904, "c": 26.599}, "sites": [["Sr", "3a", 0, 0, 0], ["Ca", "3b", 0, 0, 0.5], ["Au", "6c", 0, 0, 0.1285], ["Au", "6c", 0, 0, 0.3909], ["Sn", "6c", 0, 0, 0.2447]], "relaxed_in": "r²SCAN", "starting_structure": "a calculated one from the Alexandria database"}, "ground_state": {"method": "r²SCAN", "program": "dft", "energy_above_hull_meV_per_atom": 84, "band_gap_eV": 0.0, "band_gap_with_spin_orbit_eV": 0.0, "magnetic_order": "none"}, "notes_on_the_results": {"notes": ["HSE06 with spin–orbit coupling wasn't run, since so plain a metal would have no gap with it either."]}, "run_times": {"this_property": ["HSE06 single point with band energies (8 atoms, 100 k-points, bands at 8 k-points): 33 s on 16 vCPUs (AMD EPYC)."]}}